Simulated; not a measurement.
{"formula": "CaAgAu", "space_group": "Pnma", "property": "electric field gradients and quadrupole couplings", "method": {"name": "r²SCAN", "program": "dft", "known_error": "These runs use's own PAW data, which differ from the ground state's."}, "notes": ["The gradients are for atoms at rest. Vzz is the tensor's principal value of largest size. A coupling is the size of eQVzz/h, for the isotope's tabulated quadrupole moment Q (Stone, IAEA, INDC(NDS)-0833, 2021).", "Spin–orbit coupling is left out, which can move the gradients at and beside Au. In our tests it moved some heavy elements' by next to nothing, and Bi's in Bi₂Se₃ by over half."], "caution": "Some of these results are doubtful; see the notes after them.", "values": {"sites": {"Ca": {"Vzz_1e21_V_per_m2": 0.86, "asymmetry": 0.6, "isotope": "43Ca", "quadrupole_coupling_size_MHz": 0.846, "highest_NQR_line_MHz": 0.174}, "Ag": {"Vzz_1e21_V_per_m2": -2.36, "asymmetry": 0.03}, "Au": {"Vzz_1e21_V_per_m2": 18.3, "asymmetry": 0.99, "isotope": "197Au", "quadrupole_coupling_size_MHz": 242, "highest_NQR_line_MHz": 140}}}, "structure": {"cell": {"a": 7.28, "b": 4.283, "c": 8.611}, "sites": [["Ca", "4c", 0.0454, 0.25, 0.1869], ["Ag", "4c", 0.1343, 0.25, 0.562], ["Au", "4c", 0.2469, 0.25, 0.8752]], "relaxed_in": "r²SCAN", "starting_structure": "a guess, made by putting other elements into another crystal's structure, and relaxing or resizing it with learned potentials"}, "ground_state": {"method": "r²SCAN", "program": "dft", "energy_above_hull_meV_per_atom": 0, "magnetic_order": "none"}, "notes_on_the_results": {"notes": ["By Löwdin's projections in the DFT code, Au's d orbitals hold 9.74 electrons, and dxy + dx²−y² − (dxz + dyz)/2 − dz² is +0.01, with z along the axis of Vzz. These counts move charge from anions to cations, so they compare only between sites with like neighbours, and to about 0.03 electron. A positive imbalance makes Vzz more positive, but uneven p orbitals, which aren't counted, often outweigh it.", "The gradient at Au is less sure than the known error says. Those of linear gold(I) were 11 to 38% too small, and those of square-planar gold(III) up to 1.9 mm/s off, most of all where the measured one is near zero.", "At Ca and Ag, a coarser mesh of k-points may change the gradient by up to a quarter, or by 0.04 × 10²¹ V/m² where it is small.", "Where the asymmetry is near 1, Vzz's sign and axis say little.", "The remaining notes are on the crystal's structure and ground state.", "Learned potentials relaxed some other structures of this formula and put them higher, and DFT didn't calculate them, so one may still be lower."]}, "run_times": {"this_property": ["r²SCAN single point with electric field gradients (12 atoms, 720 k-points): 2.9 min on 4 vCPUs (Intel Xeon).", "r²SCAN single point with electric field gradients on a coarser k-mesh as a check (12 atoms, 320 k-points): 33 s on 4 vCPUs (Intel Xeon).", "r²SCAN single point (12 atoms, 320 k-points): 50 s on 4 vCPUs (AMD EPYC).", "Together these used 17 vCPU-minutes."]}}